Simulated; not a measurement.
{"formula": "Hf2CrB2", "space_group": "P4/mbm", "property": "magnetic ground state among collinear orders", "method": {"name": "r²SCAN", "program": "dft", "known_error": "On metals of V to Ni other than oxides and halides in our tests, it told rightly whether a magnet has a net moment or is an antiferromagnet in 82 of 96, made strong magnets' net moments 14% too large on average, and gave moments to 13 of 22 that have no magnetic order. Its competing phases and elements may have used any of our builds. Put on one zero, their energies agreed within 0.13 meV per atom in nine of ten, but about one magnetic run in fifty ended in another state."}, "notes": ["The moments are spins alone, and a site's is that within a sphere whose radius is about 0.4 of its atom's shortest bond.", "The values with spin–orbit coupling rest on a further run, with no atom moved and the spins started along c. All the others leave it out.", "r²SCAN puts the magnetic metals Cr, Fe and Co too low in energy beside many of their compounds, so one that has been made can seem unstable, most of all where that element is among its competing phases.", "Plain r²SCAN's moments in the antiferromagnetic metals that we tested were about right where the measured ones are large, but 1 to 2 μB too high where those are about 2 μB or less. Plain r²SCAN also gives moments, small or large, to many metals that have no magnetic order."], "caution": "Some of these results are doubtful; see the notes after them.", "structure": {"cell": {"a": 6.138, "c": 3.384}, "sites": [["Hf", "4g", 0.1813, 0.6813, 0], ["Cr", "2b", 0, 0, 0.5], ["B", "4h", 0.3929, 0.8929, 0.5]], "relaxed_in": "r²SCAN", "starting_structure": "a calculated one from the Alexandria database"}, "values": {"magnetic_order": "antiferromagnetic", "kind_of_order_is_decided_in_this_method": true, "net_moment_μB_per_formula_unit": 0.0, "site_moments_μB": {"Cr": [1.84, -1.84]}, "with_spin_orbit": {"sizes_of_spin_moments_μB": {"Cr": 1.84}}, "without_it_on_the_same_k_points": {"sizes_of_spin_moments_μB": {"Cr": 1.84}}, "list_of_orders": [{"order": "the ground state's order (spins opposed in all of the Cr–Cr pairs at 3.38 Å, all at 4.34 Å and none at 6.14 Å)", "energy_meV_per_magnetic_atom": -104}, {"order": "spins opposed in all of the Cr–Cr pairs at 3.38 Å, half at 4.34 Å and all at 6.14 Å", "energy_meV_per_magnetic_atom": -55}, {"order": "spins opposed in all of the Cr–Cr pairs at 3.38 Å, half at 4.34 Å and half at 6.14 Å", "energy_meV_per_magnetic_atom": -34}, {"order": "spins opposed in half of the Cr–Cr pairs at 3.38 Å, all at 4.34 Å and none at 6.14 Å", "energy_meV_per_magnetic_atom": -20}, {"order": "parallel spins", "energy_meV_per_magnetic_atom": 0}]}, "ground_state": {"method": "r²SCAN", "program": "dft", "energy_above_hull_meV_per_atom": 49}, "notes_on_the_results": {"notes": ["By their coarse meshes of k-points, the list's energies can be several meV off.", "Spins are opposed in all of the Cr–Cr pairs at 3.38 Å and in all at 4.34 Å.", "This is the lowest state found from 16 collinear starts. The list's distances and energies, per Cr, are from rougher runs with fewer k-points, on the structure relaxed from parallel spins. With the two compared states relaxed and with the full k-points, this state lies 102 meV per Cr below parallel spins. The list leaves out further states, from −1.7 up."]}}